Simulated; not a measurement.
{"formula": "Cr4Mn2Zn3N3", "space_group": "C2/c", "property": "electric field gradients and quadrupole couplings", "method": {"name": "r²SCAN", "program": "dft", "known_error": "In our tests on 74 crystals, none a known magnet or with a U, 83 quadrupole couplings lay typically 10% from the measured ones, but small ones can be far off, and in four salts with nearly degenerate d orbitals Fe's Mössbauer splittings were mostly 1.6 to 3 times too large."}, "notes": ["The gradients are for atoms at rest. Vzz is the tensor's principal value of largest size. A coupling is the size of eQVzz/h, for the isotope's tabulated quadrupole moment Q (Stone, IAEA, INDC(NDS)-0833, 2021). A site's number counts its element's sites in the structure's order.", "The gradients are those of the magnetic state, whose order, uneven filling of the orbitals or slight distortion can give a site a gradient or an asymmetry that the structure's symmetry forbids. Where it makes a site's atoms differ, the largest is given. An NQR line leaves out the hyperfine field of that order, which would split it.", "The remaining notes are on the crystal's structure and ground state.", "r²SCAN can give a metal moments that are too large, or that the real one lacks, and can choose the wrong order."], "caution": "Some of these results are doubtful; see the notes after them.", "structure": {"cell": {"a": 8.528, "b": 4.964, "c": 13.469, "beta": 102.2}, "sites": [["Cr", "8f", 0.1109, 0.0843, 0.0841], ["Cr", "8f", 0.223, 0.0831, 0.4159], ["Mn", "8f", 0.0513, 0.4175, 0.9067], ["Zn", "4e", 0, 0.9258, 0.25], ["Zn", "8f", 0.1704, 0.4125, 0.2506], ["N", "4c", 0.25, 0.25, 0], ["N", "8f", 0.0832, 0.2501, 0.5001]], "relaxed_in": "r²SCAN", "starting_structure": "a calculated one from the Open Quantum Materials Database"}, "values": {"sites": {"Cr1": {"Vzz_1e21_V_per_m2": 0.54, "asymmetry": 0.81, "isotope": "53Cr", "quadrupole_coupling_size_MHz": 1.96, "highest_NQR_line_MHz": 1.08}, "Cr2": {"Vzz_1e21_V_per_m2": 0.75, "asymmetry": 0.39, "isotope": "53Cr", "quadrupole_coupling_size_MHz": 2.72, "highest_NQR_line_MHz": 1.4}, "Mn": {"Vzz_1e21_V_per_m2": -1.2, "asymmetry": 0.21, "Vzz_axis": "at 61° to its shortest bond (to N)", "isotope": "55Mn", "quadrupole_coupling_size_MHz": 9.55, "highest_NQR_line_MHz": 2.84}, "Zn1": {"Vzz_1e21_V_per_m2": -7.07, "asymmetry": 0.14, "isotope": "67Zn", "quadrupole_coupling_size_MHz": 20.8, "highest_NQR_line_MHz": 6.23}, "Zn2": {"Vzz_1e21_V_per_m2": -6.7, "asymmetry": 0.22, "isotope": "67Zn", "quadrupole_coupling_size_MHz": 19.8, "highest_NQR_line_MHz": 5.87}, "N1": {"Vzz_1e21_V_per_m2": 0.31, "asymmetry": 0.41, "isotope": "14N", "quadrupole_coupling_size_MHz": 0.154, "highest_NQR_line_MHz": 0.131}, "N2": {"Vzz_1e21_V_per_m2": 0.91, "asymmetry": 0.3, "isotope": "14N", "quadrupole_coupling_size_MHz": 0.448, "highest_NQR_line_MHz": 0.37}}}, "ground_state": {"method": "r²SCAN", "program": "dft", "energy_above_hull_meV_per_atom": 67, "magnetic_order": "antiferromagnetic"}, "notes_on_the_results": {"notes": ["By Löwdin's projections, Mn's d orbitals hold 5.60 electrons, and dxy + dx²−y² − (dxz + dyz)/2 − dz² is −0.09, with z along the axis of Vzz. These counts move charge from anions to cations, so they compare only between sites with like neighbours, and to about 0.03 electron. A positive imbalance makes Vzz more positive, but uneven p orbitals, which aren't counted, often outweigh it.", "At Cr1, Cr2, Zn1, Zn2, N1 and N2, a coarser mesh of k-points may change the gradient by up to a quarter, or by 0.04 × 10²¹ V/m² where it is small.", "Where the asymmetry is near 1, Vzz's sign and axis say little."]}, "run_times": {"this_property": ["r²SCAN single point with electric field gradients, 2 runs (24 atoms, spin-polarised): 5.0 min (676 k-points) and 6.7 min (363 k-points) on 16 vCPUs.", "r²SCAN single point (24 atoms, 363 k-points, spin-polarised): 8.8 min on 16 vCPUs (Intel Xeon).", "Together these used 5.5 vCPU-hours."]}}